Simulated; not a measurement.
{"formula": "V3Sn", "space_group": "Pm-3n", "property": "surface energy and work function", "of": {"face": "(1 1 0)", "terminations": ["2 V, with V at 0.82 Å beneath it as cut", "2 Sn, with 2 V at 0.91 Å beneath it as cut"]}, "method": {"name": "r²SCAN on a slab", "program": "dft", "known_error": "In our r²SCAN tests on four faces of Fe and Ni, work functions were 0.25 to 1.0 eV too low, and Fe's mean surface energy matched measurement; other magnets' are untested."}, "notes": ["The slab was started in the crystal's magnetic order, and no other was tried at the face.", "The surface stress is rough: in our test on one face of a metal, it went from 0.8 to 1.9 N/m with the mesh and the thickness.", "The moments are sizes, for each element's outermost atoms, however deep those lie. Each is within a sphere whose radius is about 0.4 of its atom's shortest bond, so a change in that bond at the face changes the value by that alone.", "The cut breaks 33.6 V–Sn (2.79 to 2.83 Å) and 28.0 V–V (2.51 to 3.16 Å) bonds per nm², for the two new faces together.", "The slab's two sides differ, so its energy and stress are their means, and any pair of numbers is in the order of the terminations.", "The slab is bare and stoichiometric. A learned potential (PET-OMat) chose its cut and starting positions, from which r²SCAN relaxed it, with its middle held. A reconstruction may have been missed, and no other thickness was tried.", "The values leave out spin–orbit coupling.", "The remaining notes are on the crystal's structure and ground state.", "r²SCAN can give a metal moments that are too large, or that the real one lacks, and can choose the wrong order.", "r²SCAN's large moments on V made several metals' volumes over 5% too large in our tests."], "caution": "The crystal's structure or ground state is in some doubt; see the notes after the results.", "values": {"mean_surface_energy_J_per_m2": 2.19, "work_function_eV": [3.89, 4.67], "mean_tensile_surface_stress_averaged_over_directions_N_per_m": 2.3, "outer_atoms_move_out_from_slab_middle_A": [{"V": -0.01}, {"Sn": -0.02}], "moment_within_spheres_of_topmost_atoms_μB": [{"V": 2.16}, {"V": 1.72}], "their_moment_within_spheres_in_the_crystal_μB": [{"V": 1.51}, {"V": 1.51}]}, "structure": {"cell": {"a": 5.027}, "sites": [["V", "6c", 0.25, 0, 0.5], ["Sn", "2a", 0, 0, 0]], "relaxed_in": "r²SCAN", "starting_structure": "a measured one from the Crystallography Open Database", "slab": {"atoms": 24, "thickness_A": 10.7, "surface_cell": {"a": 5.03, "b": 7.1, "gamma": 89.7}}}, "ground_state": {"method": "r²SCAN", "program": "dft", "energy_above_hull_meV_per_atom": 0, "magnetic_order": "antiferromagnetic"}, "notes_on_the_results": {"notes": ["Another cut of this face gives 2.12 J/m², as the mean of its two sides.", "Another cut of this face gives 2.13 J/m².", "The remaining notes are on the crystal's structure and ground state.", "In its magnetic order, a distortion strains the crystal by up to 0.3% and shifts atoms by up to 0.04 Å, which is averaged out in the structure that is given.", "Spin–orbit coupling takes the ground state's density of states at the Fermi level from 0.18 to 0.30 per eV per atom."]}, "run_times": {"this_property": ["The learned potential PET-OMat, first guess at the structure, which DFT may not use (8 atoms): 7 s on 4 vCPUs (Intel Xeon).", "The learned potential PET-OMat, screening and relaxations of candidate slabs, 3 runs (at most 96 atoms): from 67 s (1 face) to 1.9 min (8 faces) on 16 vCPUs, summing to 4.4 min.", "r²SCAN relaxation in a fixed cell, 8 runs (spin-polarised, cell with vacuum): from 12 min (24 atoms, 48 k-points, 8 steps) to 1.7 h (64 atoms, 18 k-points, 6 steps) on 16 vCPUs, summing to 6.4 h.", "r²SCAN single point, 13 runs (spin-polarised): from 2.0 min (8 atoms, 1,472 k-points) to 42 min (48 atoms, 44 k-points, cell with vacuum) on 16 vCPUs, summing to 2.4 h.", "r²SCAN single point, 2 runs (64 atoms, 40 k-points, spin-polarised, cell with vacuum): 12 to 25 min each on 32 vCPUs (AMD EPYC).", "Together these used 160 vCPU-hours.", "These runs were for 8 cuts of its faces together."]}}